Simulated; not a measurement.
{"formula": "Ru2Si", "space_group": "Pnma", "property": "dilute substitutional solute", "of": {"solute": "As"}, "method": {"name": "r²SCAN supercell, relaxed in a fixed cell and corrected for its strain", "program": "dft", "known_error": "In pure non-magnetic metals, plain r²SCAN missed 22 measured heats of solution by 0.13 eV on average and up to 0.5, 32 changes of volume by 0.6 Å³ and up to 3.8, with transition metals' the worst, and 18 bindings with a vacancy by 0.07 eV and up to 0.2, and all three heats at saturation were 0.3 to 0.7 eV too high; no compound was checked."}, "notes": ["One atom of As took the place of one of Si or Ru in a supercell of 72 atoms that repeats every 9.9 Å, and the atoms were relaxed in the fixed cell. Each of three unlike sites was calculated.", "An element's sites are numbered in the order in which the structure lists them."], "structure": {"cell": {"a": 5.262, "b": 4.004, "c": 7.395}, "sites": [["Ru", "4c", 0.0142, 0.25, 0.2124], ["Ru", "4c", 0.1671, 0.25, 0.5651], ["Si", "4c", 0.2001, 0.25, 0.9022]], "relaxed_in": "r²SCAN", "starting_structure": "a calculated one from the Materials Project"}, "values": {"replaces": "Si", "heat_of_solution_from_its_element_eV": -0.35, "chemical_potential_of_the_replaced_atom_for_that_heat_from_its_element_eV": -1.32, "heat_of_solution_at_saturation_eV": 0.33, "change_of_volume_Å3_per_solute_atom": 2.5}, "ground_state": {"method": "r²SCAN", "program": "dft", "energy_above_hull_meV_per_atom": 39, "magnetic_order": "none"}, "notes_on_the_results": {"notes": ["Its heat of solution on Si is −0.35 eV, counted from black As (space group Cmce, not its usual form), so dissolving it gives off heat. By these energies the host lies above a mixture of other phases, and so can't grow in equilibrium. The conditions that those would set stand in for its growth, with a chemical potential, counted from the element at 0 K, of −1.32 eV for Si. The heat would be 1.43 eV on Ru1 and 1.50 eV on Ru2. At saturation the heat on Si is 0.33 eV, with chemical potentials, counted from the elements at 0 K, of −0.68 eV for As and −1.32 eV for Si, in equilibrium with elemental Ru, solid RuSi from the Materials Project and solid RuAs₂ from the Materials Project. The higher the heat at saturation, the less dissolves. The host lies 39 meV per atom above its competing phases of other formulas, and is taken as level with them for the chemical potentials, which is a convention: setting them by the host and some of those phases could move a heat by many times that much.", "With the As on Si, relaxing moves the nearest atoms: 10 Ru by 0.02 Å outwards on average. The As stays on the site, and as nearest neighbours has 10 Ru at 2.46 to 2.91 Å. By the cell's stress and the host's bulk modulus, each atom of As would swell the crystal by 2.5 Å³, or 19% of a mean atom's volume. This state has no moments, and no run started with one on the solute.", "On Ru1 the As would change the volume by +3.4 Å³, and has 8 Ru at 2.53 to 2.89 Å and 5 Si at 2.71 to 2.92 Å. On Ru2 it would change the volume by +4.2 Å³, and has 5 Si at 2.56 to 3.22 Å and 8 Ru at 2.61 to 3.01 Å.", "No site between the atoms was calculated. Each cell was relaxed again after the As had been pushed 0.3 Å off its place, so that no symmetry could hold it. That gained no more than 0.02 eV. A lower form may still have been missed. Zero-point motion and the entropy of vibrations are left out."]}, "run_times": {"this_property": ["Choice of a supercell: 2 s on 16 vCPUs (AMD EPYC).", "r²SCAN single point (12 atoms, 1,080 k-points): 53 s on 16 vCPUs (AMD EPYC).", "r²SCAN single point, 8 runs: from 41 s (12 atoms, 1,080 k-points) to 6.9 min (72 atoms, 180 k-points) on 16 vCPUs (AMD EPYC), summing to 26 min.", "r²SCAN relaxation in a fixed cell, 9 runs (72 atoms, 18 k-points): from 59 s (5 steps) to 98 s (6 steps) on 16 vCPUs (AMD EPYC), summing to 12 min.", "Together these used 10 vCPU-hours.", "Its runs, timed or not, include those on the perfect crystal, but not any shared ones behind its elements' energies and its competing phases."]}}